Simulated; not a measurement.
{"formula": "K3Tb2DySe6", "space_group": "C2/m", "property": "refractive index and optical absorption", "method": {"name": "r²SCAN+rVV10 by independent particles, moved to HSE06's gap, without excitons, local fields, phonons or spin–orbit coupling", "program": "our DFT code", "known_error": "We have no test with 4f electrons held in the core, and in our tests on 54 other crystals with direct gaps over 1.2 eV, it missed the refractive index measured below the gap by 3% on average."}, "notes": ["The 4f electrons of Tb and Dy are held in the core, so every transition from or to them is missing, and the real crystal can absorb light below these onsets.", "The onsets share the error of HSE06's gap. In our tests on six semiconductors with 4f electrons in the core, HSE06's gap was narrower than the measured one, mostly an edge of absorption, by 0.35 eV on average and by up to 0.6.", "Coordinates of k are in the reciprocal axes of the conventional cell.", "The remaining notes are on the crystal's structure and ground state.", "Tb and Dy are calculated as trivalent, with their 4f electrons held in the core, so those moments and levels are left out. Their PAW files are pslibrary's, regenerated with an added f projector that was set by agreement with VASP.", "The gap in r²SCAN+rVV10 is usually too narrow, but the 4f levels that are left out, above all Pr's and Tb's, can really lie inside a wide gap, and make the real one narrower still."], "values": {"refractive_index_at_long_wavelengths": 2.28, "electronic_permittivity": 5.21, "refractive_index_at_589_nm": 2.43, "refractive_index_at_589_nm_by_polarisation": {"perpendicular to the ab plane": 2.31, "along a": 2.48, "along b": 2.48}, "birefringence_at_long_wavelengths": 0.127, "birefringence_at_589_nm": 0.175, "abbe_number": 11, "onset_of_direct_absorption_at_1_per_μm_eV": 3.49, "onset_above_band_gap_eV": 0.8, "onset_of_direct_absorption_at_10_per_μm_eV": 3.59, "direct_absorption_at_589_nm_per_μm": 0, "efficiency_of_an_ideal_solar_cell_0.5_μm_thick_by_direct_absorption_percent": 1.0}, "structure": {"cell": {"a": 7.238, "b": 12.536, "c": 7.93, "beta": 107.72}, "sites": [["K", "2a", 0, 0, 0], ["K", "4g", 0, 0.333, 0], ["Tb", "4h", 0, 0.1666, 0.5], ["Dy", "2d", 0, 0.5, 0.5], ["Se", "4i", 0.2373, 0, 0.7082], ["Se", "8j", 0.2355, 0.3339, 0.7082]], "relaxed_in": "r²SCAN+rVV10", "starting_structure": "a calculated one from the Alexandria database"}, "ground_state": {"method": "r²SCAN+rVV10", "program": "our DFT code", "energy_above_hull_meV_per_atom": 0, "magnetic_order_without_4f_moments": "none"}, "notes_on_the_results": {"notes": ["Every transition is moved up by 0.51 eV, which makes the least direct gap 3.22 eV, as in HSE06. The band gap in HSE06 is 2.69 eV, and without phonons nothing is absorbed between the two.", "The transition across r²SCAN+rVV10's least direct gap, at a point near k = (0, 0.85, 0), is forbidden or nearly so: its Kane energy 2|p|²/m is under 0.01 eV. The first transition at that point whose mean Kane energy is 1 eV or more lies 0.46 eV higher.", "Some polarisation reaches 1 per μm at 3.48 eV, and at 3.57 eV all of them do, a spread of 0.08 eV. The first polarisation lies along b and the last perpendicular to the ab plane, 90° apart.", "Up to 10 eV, the mean ε₂, smoothed by 0.1 eV, has peaks of 9.4 at 4.1 eV and 8.3 at 7.6 eV.", "Sunlight (AM1.5G) offers 4.1 mA/cm² above the band gap of 2.69 eV, of which a film 500 nm thick on a mirror, with no reflection at its front, absorbs 0.5 by direct transitions. With only the radiative loss of a perfect absorber with that gap, a film's efficiency would be 1.0%. With so indirect a gap a real film also absorbs with a phonon's help, as silicon does, and could be far more efficient."]}, "run_times": {"this_property": ["Our DFT code, HSE06 single point with band energies (12 atoms, 30 k-points, bands at 6 k-points): 5.4 min on 16 vCPUs (Intel Xeon).", "Our DFT code, r²SCAN+rVV10 single point with independent-particle optics (12 atoms, 60 k-points, 30-point k-mesh for the optics, 154 bands, k·p interpolation between the k-points): 2.6 min on 4 vCPUs (Intel Xeon).", "Our DFT code, r²SCAN+rVV10 single point with independent-particle optics (12 atoms, 60 k-points, 1 k-point for the optics, 42 empty bands): 53 s on 4 vCPUs (Intel Xeon).", "Together these used 1.7 vCPU-hours."]}}